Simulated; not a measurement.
{"formula": "MgGa2", "space_group": "P6_3/mmc", "property": "relaxed structure and formation energy", "method": {"name": "r²SCAN", "program": "dft", "known_error": "On alloys and other crystals with few anions or none in our tests, it missed measured formation enthalpies by 0.05 eV per atom and volumes by 1.5% on average."}, "notes": ["A learned potential took the relaxation's first steps, and DFT finished it. No distortion of lower symmetry was looked for, except any that an order of spins or orbitals brings, so the crystal may be unstable against one.", "The hull is built from a list of measured and predicted phases of these elements, in the same method. Most of those were relaxed by a learned potential and then loosely by DFT, which in a few left the potential's cell as it was.", "The states at the Fermi level are averaged over about 0.1 eV.", "The formation energy is relative to hcp Mg and α-Ga.", "The relaxed crystal is itself among the listed phases, one from the Materials Project."], "values": {"formation_energy_eV_per_atom": -0.149, "energy_above_hull_meV_per_atom": 0, "cohesive_energy_eV_per_atom": 2.61, "band_gap_eV": 0.0, "states_at_fermi_level_per_eV_per_atom": 0.23, "unenhanced_sommerfeld_coefficient_mJ_per_K2_per_mol_of_atoms": 0.55, "density_g_per_cm3": 4.94, "volume_Å3_per_atom": 18.37, "magnetic_order": "none", "dimensions_of_bonding": 3, "is_polar": false, "nearest_neighbours_Å": {"Ga–Ga": 2.58, "Mg–Ga": 2.82}, "neighbours": {"Mg": "12 Ga (6 at 2.82 and 6 at 3.25 Å) and 2 Mg at 3.47 Å", "Ga": "4 Ga (3 at 2.58 and 1 at 2.73 Å) and 6 Mg (3 at 2.82 and 3 at 3.25 Å)"}, "lowest_mixture_of_other_formulas": [{"formula": "Mg2Ga5", "space_group": "I4/mmm", "share_of_atoms": 0.778, "formation_energy_eV_per_atom": -0.137, "structure_is_from": "the Materials Project"}, {"formula": "MgGa", "space_group": "Cmcm", "share_of_atoms": 0.222, "formation_energy_eV_per_atom": -0.173, "structure_is_by_analogy": true}], "energy_above_that_mixture_meV_per_atom": -4}, "measured": ["Measured at an unlisted temperature: a = 4.343 Å and c = 6.982 Å (Ellner et al., Zeitschrift für anorganische und allgemeine Chemie 463, 170, 1980; COD 1523559). The relaxed volume is 3.4% smaller. In the measured cell, the relaxed fractional coordinates put every atom within 0.03 Å of its measured place.", "Measured on MgGa2 (phase not stated): formation enthalpy -27.72 kJ/mol (derived from measured fusion and liquid mixing enthalpies, fusion and mixing calorimetry).", "Measured: volume 19.01 Å³/atom (diffraction)."], "structure": {"cell": {"a": 4.282, "c": 6.938}, "sites": [["Mg", "2b", 0, 0, 0.25], ["Ga", "4f", "1/3", "2/3", 0.0533]], "relaxed_in": "r²SCAN", "before_relaxation": {"source": "a measured one from the Crystallography Open Database", "space_group": "P6_3/mmc", "cell": {"a": 4.343, "c": 6.982}, "sites": [["Mg", "2b", 0, 0, 0.25], ["Ga", "4f", "1/3", "2/3", 0.05]]}}, "notes_on_the_results": {"notes": ["Another structure of this formula, one from the Materials Project in space group Pbam, lies 7 meV per atom above the crystal.", "No moments survive from a start with parallel spins.", "Its electrons could fill whole bands, but these overlap the next by at least 1.64 eV."]}, "run_times": {"relaxation_and_ground_state": ["r²SCAN single point, 4 runs (6 atoms): from 3 s (320 k-points, light settings) to 11 s (108 k-points, spin-polarised) on 4 vCPUs (AMD EPYC), summing to 26 s.", "r²SCAN relaxation (6 atoms, 486 k-points, 6 steps): 31 s on 4 vCPUs (AMD EPYC).", "r²SCAN relaxation (6 atoms, 1,008 k-points, 5 steps): 31 s on 16 vCPUs (Intel Xeon).", "r²SCAN single point with band energies (6 atoms, 486 k-points, bands at 174 k-points): 14 s on 4 vCPUs (AMD EPYC).", "Together these used 13 vCPU-minutes."]}}